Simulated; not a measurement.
{"material": "amorphous SiO₂/largely crystalline HfO₂ with an oxide layer of 50% Pa and 50% Ta, at 3.6×10¹⁴ cations/cm²", "family": "thinner and thicker dipole layers between amorphous silica and largely crystalline hafnia", "design": {"dopant": "Ta", "codopant": "Pa", "share": 50, "cations": 4}, "added_cations_1e14_per_cm2": {"Pa": 1.81, "Ta": 1.81}, "method": "Learned potentials made this structure. NEP89 quenched the two films, and PET-MAD relaxed them, and then, with every mass set to 25 u, melted the middle of the stack at 5000 K, held it at 3200 K for 4.5 ps, cooled it to 1400 K in 9 ps and then to 100 K, and relaxed it. r²SCAN at 500 eV (PAW, Γ point, dipole correction) then relaxed it for up to 12 steps, towards 0.12 eV/Å. Atoms tagged 0 stayed where the potentials put them, and those tagged 2 moved as one body. The undoped stacks' and crystalline oxides' values were calculated beforehand in the DFT code, with the same PAW files. A threshold shift is the vacuum step of a blank, which is the same stack with a layer of HfO₂, less this stack's. The blank's layer has as many cations as this one. What HSE06 adds to the blank is taken from a blank with eight. No cell was tested for whether bonds still join the silica to the hafnia.", "check_against_measurements": "At this dose the method failed its check. With La, Al and Y, mean shifts from the blank were 0.165 V off, where predicting no shift gives 0.166, though the three came out in the measured order. From the stack with no layer, which wasn't the check's zero, they were 0.05 V off. The measured values were interpolated or scaled from other doses, and the other elements and quantities are unchecked at this one. No measured shift was compared for Pa. Measured with Ta alone, in other stacks: about +0.1 V from a cap of unknown dose (Sato et al., VLSI Symposium 2008).", "limits": "There is no silicon channel, gate metal or fixed charge, and the layer was put at the interface by hand. The potentials have no explicit long-range electrostatics. PET-MAD's energies favour large dipoles more than r²SCAN's do, so it probably exaggerates differences between layers. The slab's free faces can set its gap. The melt's height is fixed by an assumed volume for each oxide, which the added thickness mostly repeats.", "note": "This is one small glass. Its step scatters from glass to glass by 0.6 to 1.2 V, depending on the layer, so only the mean of many is a prediction. A state's shares are as the DFT code divides it among the atoms, and another division would give other shares.", "zero_of_the_shifts": "The blank only adds HfO₂ to HfO₂, which should shift nothing, yet its vacuum step lies 0.21 ± 0.05 V from that of the stack with no layer, for an unknown cause. So the zero of these shifts is unsure by about that much, and those from the blank were mostly more negative than the measured ones.", "threshold_shift_of_all_cells_V": {"mean": -0.216, "standard_error": 0.064, "cells": 125, "mean_from_the_stack_with_no_layer": -0.003}, "r2SCAN": {"vacuum_step_hafnia_less_silica_eV": -1.181, "slab_gap_eV": 2.944, "highest_filled_state_shares": {"O": 0.94, "Si": 0.0, "Hf": 0.05, "Pa": 0.01, "Ta": 0.0}, "lowest_empty_state_shares": {"O": 0.13, "Si": 0.0, "Hf": 0.01, "Pa": 0.86, "Ta": 0.0}, "threshold_shift_V": -0.162, "largest_force_left_eV_per_angstrom": 0.406, "dopants": {"Pa": {"effective_coordination_number": 5.42, "oxygen_bond_angstrom": 2.178, "share_of_its_oxygens_on_Si": 0.3, "share_of_its_oxygens_on_Hf": 0.8}, "Ta": {"effective_coordination_number": 5.08, "oxygen_bond_angstrom": 1.927, "share_of_its_oxygens_on_Si": 0.64, "share_of_its_oxygens_on_Hf": 0.45}}, "Si_O_Si_bridges": 40, "oxygens_on_one_Si": 17, "O_O_bonds": 0}, "structure_from_the_learned_potentials": {"cell_angstrom": [10.5, 10.5, 28.0], "elements": "O O O O O Si Si O Si Si Si O Si Si O O O Si O Si Si O O Si Si Si O O O O O Si O O O O O O O O Si O O O Si O O O O O O O O Si O O O Si Si O Si Si Si O Si O Si O O O O O Hf O O O Hf O Hf O O O O O O O Hf O O O Hf Hf O O O O Hf O O O O O O Hf Hf O Hf O Hf O O Hf O O Hf Hf O O Hf O Hf O Hf O Hf O Hf O O Hf O Hf O O Hf O O O O O O O Hf Hf O O Pa O Ta O O Ta O O O Pa O O", "tags": "10101100000011110010110100110001001100111010000101011100101101001011011021122222121211221221222121211111111222211122211221121112221212122121121111111111111111", "positions_angstrom": [[8.428, 6.601, 12.271], [6.463, 9.793, 5.256], [7.132, 10.255, 15.749], [7.145, 3.904, 5.637], [1.191, 6.748, 13.933], [9.451, 0.794, 9.061], [5.062, 9.721, 6.094], [4.737, 3.018, 6.18], [2.286, 0.317, 6.173], [1.471, 7.931, 7.442], [6.609, 5.971, 8.529], [3.157, 4.156, 7.91], [10.48, 5.767, 17.526], [7.051, 6.052, 11.615], [10.443, 10.456, 10.074], [6.556, 4.66, 12.229], [5.326, 6.929, 8.154], [5.747, 4.28, 6.371], [9.612, 5.678, 16.026], [3.699, 2.698, 7.37], [0.947, 0.68, 11.19], [4.877, 0.835, 10.934], [3.79, 0.089, 5.538], [2.565, 6.829, 13.051], [8.681, 3.822, 6.205], [6.807, 9.943, 8.523], [6.466, 1.882, 12.845], [1.975, 7.471, 11.66], [4.597, 8.189, 5.984], [6.177, 4.528, 7.922], [0.676, 4.201, 8.548], [3.872, 1.836, 10.18], [8.748, 3.639, 7.824], [8.982, 10.395, 5.317], [10.479, 1.904, 11.799], [5.902, 7.186, 11.851], [1.889, 9.407, 6.885], [8.011, 6.479, 7.808], [9.701, 2.26, 9.582], [7.824, 0.562, 9.141], [2.132, 4.642, 9.154], [4.516, 2.015, 8.588], [8.395, 2.873, 16.773], [9.978, 0.842, 7.533], [9.97, 1.032, 5.917], [5.452, 10.163, 7.633], [8.366, 7.775, 5.494], [1.721, 4.132, 10.676], [2.732, 6.909, 7.19], [1.213, 10.391, 12.567], [0.962, 0.732, 5.309], [4.245, 3.235, 13.71], [1.906, 3.142, 12.944], [2.617, 7.535, 10.181], [9.45, 2.54, 5.558], [2.49, 1.681, 7.047], [5.961, 9.597, 12.234], [7.912, 9.303, 5.835], [5.526, 8.566, 11.037], [6.455, 8.945, 9.756], [9.066, 6.73, 6.549], [5.495, 0.644, 12.449], [4.341, 6.862, 6.845], [4.889, 5.607, 5.94], [3.3, 3.788, 12.473], [9.337, 5.275, 5.867], [9.724, 3.767, 9.105], [3.981, 3.222, 11.069], [0.046, 7.358, 6.879], [1.556, 8.138, 9.082], [7.049, 5.856, 10.031], [7.828, 9.237, 7.469], [9.472, 9.342, 21.204], [9.911, 8.942, 14.526], [2.32, 1.229, 10.375], [0.084, 0.592, 20.925], [6.803, 7.591, 22.295], [5.652, 2.342, 22.734], [4.212, 2.34, 21.215], [2.844, 9.333, 22.677], [7.288, 8.15, 17.974], [0.4, 5.842, 22.74], [4.91, 7.474, 16.603], [5.652, 5.845, 22.734], [10.197, 4.575, 13.483], [8.31, 0.357, 17.913], [6.804, 4.092, 22.3], [2.842, 5.836, 22.688], [4.458, 9.278, 19.052], [0.085, 4.09, 20.928], [9.469, 2.342, 21.207], [5.473, 7.574, 18.441], [2.807, 0.59, 20.729], [5.332, 4.09, 20.919], [2.843, 2.332, 22.693], [9.406, 5.542, 18.805], [9.47, 5.842, 21.203], [1.613, 1.786, 18.307], [0.4, 2.339, 22.744], [9.576, 4.489, 10.564], [3.479, 4.007, 17.219], [10.382, 10.435, 16.54], [3.922, 2.461, 19.178], [5.09, 4.117, 18.415], [9.699, 3.582, 15.385], [0.482, 4.123, 17.141], [4.002, 1.675, 15.12], [5.334, 7.588, 20.909], [4.215, 5.838, 21.214], [2.81, 7.578, 20.729], [8.091, 2.346, 22.672], [8.187, 3.894, 18.533], [5.911, 2.562, 15.522], [4.39, 5.897, 19.143], [1.552, 7.587, 22.314], [1.55, 4.087, 22.32], [8.06, 4.092, 20.715], [3.223, 5.392, 12.608], [5.481, 7.165, 14.756], [8.06, 0.596, 20.715], [6.801, 0.592, 22.298], [1.413, 5.884, 18.554], [0.637, 0.212, 14.528], [8.091, 9.342, 22.665], [1.108, 7.985, 18.958], [4.661, 0.876, 16.987], [6.837, 1.389, 16.928], [2.807, 4.08, 20.736], [0.401, 9.34, 22.741], [4.217, 9.338, 21.206], [9.559, 2.407, 19.148], [1.552, 0.588, 22.316], [0.063, 7.465, 17.33], [0.088, 7.592, 20.92], [2.04, 3.779, 18.496], [5.652, 9.342, 22.728], [8.092, 5.846, 22.667], [10.166, 1.875, 14.579], [8.062, 7.59, 20.713], [4.443, 0.492, 13.68], [6.692, 5.222, 18.074], [5.33, 0.592, 20.913], [10.348, 0.635, 18.415], [3.368, 0.538, 18.505], [2.845, 6.029, 9.598], [1.887, 9.67, 18.367], [8.564, 9.039, 16.608], [2.253, 0.881, 15.431], [0.312, 3.703, 11.923], [6.514, 2.64, 18.572], [7.994, 3.977, 14.461], [6.315, 3.641, 13.83], [7.565, 7.491, 14.88], [9.985, 9.249, 19.16], [3.755, 7.603, 13.814], [9.554, 6.868, 14.075], [4.014, 8.373, 10.419], [5.599, 5.276, 14.669]]}, "structure_after_r2SCAN": {"cell_angstrom": [10.5, 10.5, 28.0], "elements": "O O O O O Si Si O Si Si Si O Si Si O O O Si O Si Si O O Si Si Si O O O O O Si O O O O O O O O Si O O O Si O O O O O O O O Si O O O Si Si O Si Si Si O Si O Si O O O O O Hf O O O Hf O Hf O O O O O O O Hf O O O Hf Hf O O O O Hf O O O O O O Hf Hf O Hf O Hf O O Hf O O Hf Hf O O Hf O Hf O Hf O Hf O Hf O O Hf O Hf O O Hf O O O O O O O Hf Hf O O Pa O Ta O O Ta O O O Pa O O", "tags": "10101100000011110010110100110001001100111010000101011100101101001011011021122222121211221221222121211111111222211122211221121112221212122121121111111111111111", "positions_angstrom": [[8.485, 6.374, 12.248], [6.463, 9.793, 5.256], [7.079, 10.024, 15.379], [7.145, 3.904, 5.637], [1.387, 6.486, 13.964], [9.462, 0.774, 9.06], [5.062, 9.721, 6.094], [4.737, 3.018, 6.18], [2.286, 0.317, 6.173], [1.471, 7.931, 7.442], [6.609, 5.971, 8.529], [3.157, 4.156, 7.91], [10.438, 5.451, 17.178], [7.089, 5.934, 11.586], [10.452, 10.386, 10.022], [6.521, 4.492, 11.999], [5.326, 6.929, 8.154], [5.747, 4.28, 6.371], [9.493, 5.318, 15.746], [3.699, 2.698, 7.37], [1.01, 0.529, 11.136], [4.891, 0.71, 10.856], [3.79, 0.089, 5.538], [2.634, 6.736, 12.95], [8.681, 3.822, 6.205], [6.807, 9.943, 8.523], [6.345, 1.739, 12.884], [1.874, 7.38, 11.629], [4.597, 8.189, 5.984], [6.177, 4.528, 7.922], [0.676, 4.201, 8.548], [3.89, 1.744, 10.137], [8.748, 3.639, 7.824], [8.982, 10.395, 5.317], [10.564, 1.733, 11.777], [6.018, 7.154, 11.912], [1.889, 9.407, 6.885], [8.011, 6.479, 7.808], [9.748, 2.243, 9.588], [7.832, 0.561, 9.136], [2.133, 4.609, 9.13], [4.516, 2.015, 8.588], [8.369, 2.538, 16.398], [9.978, 0.842, 7.533], [9.97, 1.032, 5.917], [5.452, 10.163, 7.633], [8.366, 7.775, 5.494], [1.8, 3.991, 10.621], [2.732, 6.909, 7.19], [1.341, 10.212, 12.476], [0.962, 0.732, 5.309], [4.256, 3.303, 13.625], [1.946, 3.116, 12.902], [2.582, 7.483, 10.179], [9.45, 2.54, 5.558], [2.49, 1.681, 7.047], [5.778, 9.506, 12.351], [7.912, 9.303, 5.835], [5.513, 8.515, 11.066], [6.439, 8.97, 9.801], [9.066, 6.73, 6.549], [5.304, 0.576, 12.451], [4.341, 6.862, 6.845], [4.889, 5.607, 5.94], [3.32, 3.758, 12.355], [9.337, 5.275, 5.867], [9.732, 3.75, 9.09], [4.034, 3.106, 11.025], [0.046, 7.358, 6.879], [1.566, 8.14, 9.08], [7.078, 5.917, 10.006], [7.828, 9.237, 7.469], [9.374, 9.021, 20.732], [10.109, 8.675, 14.276], [2.347, 1.123, 10.309], [-0.013, 0.271, 20.452], [6.705, 7.271, 21.823], [5.554, 2.021, 22.262], [4.114, 2.019, 20.742], [2.746, 9.013, 22.205], [7.117, 7.904, 17.674], [0.302, 5.522, 22.268], [4.863, 7.346, 16.164], [5.554, 5.524, 22.262], [10.233, 4.423, 13.346], [8.184, 0.079, 17.586], [6.706, 3.772, 21.828], [2.745, 5.516, 22.216], [4.299, 8.969, 18.57], [-0.013, 3.77, 20.456], [9.371, 2.022, 20.735], [5.314, 7.227, 18.022], [2.709, 0.27, 20.257], [5.234, 3.769, 20.446], [2.746, 2.012, 22.221], [9.358, 5.304, 18.455], [9.373, 5.522, 20.731], [1.481, 1.543, 18.062], [0.302, 2.019, 22.272], [9.608, 4.468, 10.544], [3.246, 3.429, 16.503], [10.282, 10.182, 16.261], [3.845, 2.234, 18.646], [5.098, 3.714, 17.536], [9.739, 3.264, 15.121], [0.405, 3.805, 16.852], [3.818, 1.825, 15.092], [5.236, 7.268, 20.437], [4.117, 5.517, 20.742], [2.712, 7.257, 20.256], [7.993, 2.025, 22.2], [8.116, 3.654, 18.122], [5.731, 2.765, 15.591], [4.257, 5.411, 18.551], [1.454, 7.267, 21.841], [1.452, 3.766, 21.848], [7.962, 3.771, 20.243], [3.329, 5.368, 12.392], [5.631, 7.24, 14.379], [7.962, 0.275, 20.243], [6.703, 0.272, 21.826], [1.382, 5.594, 18.139], [0.848, -0.107, 14.495], [7.993, 9.022, 22.193], [1.008, 7.672, 18.541], [4.742, 0.7, 16.615], [6.817, 1.132, 16.552], [2.71, 3.759, 20.264], [0.303, 9.019, 22.269], [4.119, 9.018, 20.734], [9.442, 2.12, 18.713], [1.454, 0.267, 21.844], [0.021, 7.145, 16.867], [-0.01, 7.272, 20.447], [2.064, 3.479, 18.124], [5.554, 9.021, 22.255], [7.994, 5.525, 22.195], [10.518, 1.619, 14.424], [7.964, 7.269, 20.24], [4.107, 0.627, 13.531], [6.645, 4.95, 17.574], [5.232, 0.271, 20.44], [10.276, 0.37, 18.125], [3.221, 0.257, 17.916], [2.807, 5.996, 9.582], [1.731, 9.379, 18.01], [8.448, 8.795, 16.389], [2.382, 0.507, 15.714], [0.344, 3.54, 11.81], [6.486, 2.389, 18.218], [8.042, 3.552, 14.126], [6.296, 3.572, 13.656], [7.752, 7.396, 14.76], [9.824, 8.896, 18.677], [3.816, 7.619, 13.566], [9.743, 6.671, 13.944], [4.015, 8.241, 10.465], [5.815, 5.35, 14.356]]}, "run_times": ["melt and quench of 2 cells with the learned potential PET-MAD, 64 runs (158 atoms): 1,996 to 6,061 s each on 4 vCPUs (AMD EPYC, Intel Xeon).", "r²SCAN relaxation, 128 runs (158 atoms): 222 to 3,724 s each on 16 vCPUs (AMD EPYC, Intel Xeon).", "HSE06 single point, 4 runs (158 atoms): 370 to 707 s each on 16 vCPUs (AMD EPYC, Intel Xeon)."]}